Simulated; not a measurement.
{"formula": "Ta2NiTe5", "space_group": "Cmcm", "property": "band gap", "method": {"name": "HSE06, without phonons or spin–orbit coupling, but for the values that name the coupling", "program": "dft", "known_error": "In our tests HSE06 closed several narrow gaps, of up to 0.3 eV, and an optical one of 0.75 eV. A zero can also be false where the real crystal has a lower symmetry."}, "notes": ["The calculation keeps the crystal's symmetry, so it could miss a gap that needs orbitals or charges to order, or atoms to pair."], "values": {"band_gap_eV": 0.0, "band_gap_with_spin_orbit_eV": 0.0}, "structure": {"cell": {"a": 3.645, "b": 14.147, "c": 16.678}, "sites": [["Ni", "4c", 0, 0.2069, 0.25], ["Ta", "8f", 0, 0.2776, 0.6145], ["Te", "4c", 0, 0.8308, 0.25], ["Te", "8f", 0, 0.0815, 0.1436], ["Te", "8f", 0, 0.3531, 0.0465]], "relaxed_in": "r²SCAN+rVV10", "starting_structure": "a guess, made by putting other elements into another crystal's structure, and relaxing or resizing it with learned potentials"}, "ground_state": {"method": "r²SCAN+rVV10", "program": "dft", "energy_above_hull_meV_per_atom": 0, "band_gap_eV": 0.0, "band_gap_with_spin_orbit_eV": 0.0, "magnetic_order": "none"}, "notes_on_the_results": {"notes": ["The valence and conduction bands overlap, by at least 0.14 eV.", "When HSE06 is made self-consistent with spin–orbit coupling, any gap is still under 0.05 eV."]}, "run_times": {"this_property": ["HSE06 single point with band energies (16 atoms, 40 k-points, bands at 6 k-points): 77 s on 32 vCPUs (Intel Xeon).", "HSE06 single point (16 atoms, 40 k-points): 26 s on 32 vCPUs (AMD EPYC).", "HSE06+SOC single point with band energies (16 atoms, 40 k-points, bands at 1 k-point): 35 min on 8 vCPUs (Intel Xeon).", "Together these used 5.6 vCPU-hours."]}}